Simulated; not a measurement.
{"formula": "MoPd5Pt2", "space_group": "Pbam", "property": "Bader charges", "method": {"name": "r²SCAN, with Bader's analysis of the density", "program": "our DFT code", "known_error": "In our tests on over 100 crystals, our DFT code's and VASP's mean charges of an element differed by 0.01 e in the median, and by about 0.3 e at most, in perchlorates, where our DFT code's match a calculation with all the electrons."}, "notes": ["A Bader charge is not an oxidation state: in a salt it's usually smaller, and in an alloy it also counts how the atoms share the space.", "Our own script averages the atoms' charges, and gives any maximum of the density on a bond between two like atoms of a non-metal or metalloid to those atoms.", "Electrons between the atoms, as in an electride, count as an atom's unless the density has a maximum there.", "The values leave out spin–orbit coupling."], "structure": {"cell": {"a": 5.558, "b": 11.063, "c": 3.891}, "sites": [["Mo", "2a", 0, 0, 0], ["Pd", "2c", 0, 0.5, 0], ["Pd", "4g", 0.003, 0.2451, 0], ["Pd", "4h", 0.2482, 0.6245, 0.5], ["Pt", "4h", 0.2412, 0.8807, 0.5]], "relaxed_in": "r²SCAN", "starting_structure": "a calculated one from the Alexandria database"}, "values": {"mean_charges_e": {"Mo": 1.21, "Pd": -0.07, "Pt": -0.43}, "mean_basin_volumes_Å3": {"Mo": 12.7, "Pd": 14.6, "Pt": 17.0}}, "ground_state": {"method": "r²SCAN", "program": "our DFT code", "energy_above_hull_meV_per_atom": 13, "magnetic_order": "none"}, "run_times": {"this_property": ["Our DFT code, r²SCAN single point with Bader charges (16 atoms, 378 k-points): 18 s on 16 vCPUs (AMD EPYC)."]}}